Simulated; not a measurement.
{"material": "Si₀.₁₈₇₅Ge₀.₈₁₂₅/Ge₀.₉₆₈₇₅Sn₀.₀₃₁₂₅ on Ge(001)", "family": "junctions of silicon, germanium and tin", "design": {"substrate": "Ge", "face": "001", "first": "Si0.1875Ge0.8125", "second": "Ge0.96875Sn0.03125"}, "junction": "Si₀.₁₈₇₅Ge₀.₈₁₂₅/Ge₀.₉₆₈₇₅Sn₀.₀₃₁₂₅ on Ge(001)", "substrate": "Ge", "face": "001", "method": "VASP. Each layer is strained to the substrate's lattice and relaxed in r²SCAN+rVV10. Its band edges are HSE06's, plus the shift that spin–orbit coupling gives the valence edge in r²SCAN. A superlattice of the two, relaxed in r²SCAN, lines them up. An alloy's conduction edge is the centre of its lowest unfolded valley. Its valence edge comes from the centre of its cell's three top levels, split again by the standard three-band formula, with its parents' calculated splitting under this strain and the cell's own strength of spin–orbit coupling.", "check_against_measurements": {"summary": "Against 19 measured junctions on (001), the barrier for holes missed by 0.10 eV on average, which passed narrowly. Most were measured by only one laboratory each, 17 have pure silicon as one side, and only three differ in tin, by up to 10%. The four barriers for electrons all join silicon to alloys with at most 35% germanium, so those in germanium-rich or tin alloys are unchecked, as are junctions of germanium with its tin alloys, the (110) face and the gaps.", "properties": {"barrier for holes": {"bar": "met", "least_change_taken_as_resolved": "0.2 eV"}, "barrier for electrons": {"bar": "missed, with only four measured junctions against the six needed, though those were 0.05 eV off on average", "least_change_taken_as_resolved": "0.2 eV"}}}, "limits": "The atoms are at rest and the interfaces abrupt. Each layer is taken as coherent and uniform, whether or not it could be grown so. This method's gaps are mostly too small, by up to about 0.3 eV in cubic III–V compounds, 0.5 in cubic II–VI ones and 0.9 in ZnO, so it can close a narrow gap that is really open. Against the centre of the top levels in cells of 256 atoms, in r²SCAN without spin–orbit coupling, an alloy's valence edge was mostly within 0.04 eV, but up to 0.12 too low in alloys of very unlike anions, whose highest, partly localised level lay up to 0.18 above it. The small cell also mixes the valleys, so the conduction edge can lie 0.3 eV above the cell's lowest level, and is then uncertain by about 0.1.", "definition": "A barrier is the step in energy that a carrier meets in passing from the first layer into the second, as the mean of the superlattice's two interfaces. For electrons it is the second layer's conduction edge less the first's, and for holes the first layer's valence edge less the second's.", "barriers_eV": {"HSE06": {"electrons": -0.025, "holes": -0.14}, "HSE06 with spin–orbit coupling": {"electrons": -0.025, "holes": -0.185}}, "alignment_as_calculated": "of type I, with both carriers in the second layer, though its smaller barrier is near enough to zero for the method's error to change the type", "first_layer": {"material": "Si0.1875Ge0.8125", "cell": "one special quasirandom structure of 32 atoms", "unstrained_a_by_Vegards_law_A": 5.609, "mean_strain_in_plane_percent": 0.73, "strain_along_growth_axis_percent": -0.67, "mean_tensile_stress_in_plane_GPa": 1.2, "mean_bond_lengths_A": {"Ge–Ge": 2.45, "Si–Ge": 2.412, "Si–Si": 2.372}, "band_gap_eV": {"HSE06": 0.881, "HSE06 with spin–orbit coupling": 0.824}, "HSE06_valleys_above_conduction_edge_eV": {"Δ": [0.15, 0.15, 0.0], "L": [0.05, 0.06, 0.06, 0.05], "X": [0.27, 0.25, 0.14], "Γ": [0.44]}, "splitting_of_top_two_valence_bands_from_its_parents_under_this_strain_eV": 0.071, "small_cells_own_highest_level_above_the_valence_edge_eV": 0.003, "structure_before_relaxing": {"cell_A": [[7.99, 0.0, 0.0], [0.0, 7.99, 0.0], [0.0, 0.0, 11.141]], "symbols": ["Ge", "Ge", "Si", "Ge", "Si", "Ge", "Ge", "Ge", "Ge", "Ge", "Ge", "Ge", "Si", "Ge", "Ge", "Ge", "Ge", "Si", "Ge", "Ge", "Ge", "Ge", "Ge", "Ge", "Ge", "Ge", "Si", "Ge", "Ge", "Si", "Ge", "Ge"], "positions_A": [[0.0, 0.0, 0.696], [1.998, 0.0, 2.089], [1.998, 1.998, 3.482], [0.0, 1.998, 4.874], [0.0, 0.0, 6.267], [1.998, 0.0, 7.66], [1.998, 1.998, 9.052], [0.0, 1.998, 10.445], [0.0, 3.995, 0.696], [1.998, 3.995, 2.089], [1.998, 5.993, 3.482], [0.0, 5.993, 4.874], [0.0, 3.995, 6.267], [1.998, 3.995, 7.66], [1.998, 5.993, 9.052], [0.0, 5.993, 10.445], [3.995, 0.0, 0.696], [5.993, 0.0, 2.089], [5.993, 1.998, 3.482], [3.995, 1.998, 4.874], [3.995, 0.0, 6.267], [5.993, 0.0, 7.66], [5.993, 1.998, 9.052], [3.995, 1.998, 10.445], [3.995, 3.995, 0.696], [5.993, 3.995, 2.089], [5.993, 5.993, 3.482], [3.995, 5.993, 4.874], [3.995, 3.995, 6.267], [5.993, 3.995, 7.66], [5.993, 5.993, 9.052], [3.995, 5.993, 10.445]]}, "structure_after_relaxing": {"cell_A": [[7.99, 0.0, 0.0], [0.0, 7.99, 0.0], [0.0, 0.0, 11.143]], "symbols": ["Ge", "Ge", "Si", "Ge", "Si", "Ge", "Ge", "Ge", "Ge", "Ge", "Ge", "Ge", "Si", "Ge", "Ge", "Ge", "Ge", "Si", "Ge", "Ge", "Ge", "Ge", "Ge", "Ge", "Ge", "Ge", "Si", "Ge", "Ge", "Si", "Ge", "Ge"], "positions_A": [[-0.031, -0.001, 0.726], [1.993, 0.026, 2.118], [1.989, 2.001, 3.501], [0.019, 1.998, 4.898], [-0.001, 0.001, 6.255], [1.969, -0.005, 7.632], [1.989, 1.993, 9.048], [-0.013, 1.997, 10.454], [-0.0, 3.995, 0.709], [1.993, 3.968, 2.119], [1.988, 5.989, 3.502], [-0.036, 5.994, 4.898], [-0.029, 3.995, 6.27], [1.97, 4.0, 7.633], [1.99, 5.997, 9.048], [-0.004, 5.992, 10.453], [4.026, -0.001, 0.724], [5.997, -0.026, 2.117], [6.001, 1.971, 3.472], [3.976, 1.999, 4.852], [3.995, 0.001, 6.255], [6.021, 0.005, 7.632], [6.002, 2.025, 9.019], [4.008, 1.997, 10.44], [3.995, 3.995, 0.708], [5.997, 4.022, 2.118], [6.001, 6.019, 3.474], [4.029, 5.993, 4.852], [4.026, 3.995, 6.271], [6.02, 3.991, 7.632], [6.002, 5.966, 9.019], [4.0, 5.992, 10.44]]}}, "second_layer": {"material": "Ge0.96875Sn0.03125", "cell": "one special quasirandom structure of 32 atoms", "unstrained_a_by_Vegards_law_A": 5.678, "mean_strain_in_plane_percent": -0.49, "strain_along_growth_axis_percent": 0.44, "mean_tensile_stress_in_plane_GPa": -0.8, "mean_bond_lengths_A": {"Ge–Ge": 2.447, "Ge–Sn": 2.568}, "band_gap_eV": {"HSE06": 0.716, "HSE06 with spin–orbit coupling": 0.614}, "HSE06_valleys_above_conduction_edge_eV": {"L": [0.0, 0.0, 0.0, 0.0], "Γ": [0.02], "Δ": [0.24, 0.24, 0.32], "X": [0.41, 0.41, 0.48]}, "splitting_of_top_two_valence_bands_from_its_parents_under_this_strain_eV": 0.046, "small_cells_own_highest_level_above_the_valence_edge_eV": 0.006, "structure_before_relaxing": {"cell_A": [[7.99, 0.0, 0.0], [0.0, 7.99, 0.0], [0.0, 0.0, 11.409]], "symbols": ["Ge", "Ge", "Ge", "Ge", "Ge", "Ge", "Ge", "Ge", "Ge", "Ge", "Ge", "Ge", "Ge", "Ge", "Ge", "Ge", "Ge", "Ge", "Ge", "Ge", "Ge", "Ge", "Ge", "Ge", "Ge", "Ge", "Ge", "Ge", "Ge", "Sn", "Ge", "Ge"], "positions_A": [[0.0, 0.0, 0.713], [1.998, 0.0, 2.139], [1.998, 1.998, 3.565], [0.0, 1.998, 4.991], [0.0, 0.0, 6.418], [1.998, 0.0, 7.844], [1.998, 1.998, 9.27], [0.0, 1.998, 10.696], [0.0, 3.995, 0.713], [1.998, 3.995, 2.139], [1.998, 5.993, 3.565], [0.0, 5.993, 4.991], [0.0, 3.995, 6.418], [1.998, 3.995, 7.844], [1.998, 5.993, 9.27], [0.0, 5.993, 10.696], [3.995, 0.0, 0.713], [5.993, 0.0, 2.139], [5.993, 1.998, 3.565], [3.995, 1.998, 4.991], [3.995, 0.0, 6.418], [5.993, 0.0, 7.844], [5.993, 1.998, 9.27], [3.995, 1.998, 10.696], [3.995, 3.995, 0.713], [5.993, 3.995, 2.139], [5.993, 5.993, 3.565], [3.995, 5.993, 4.991], [3.995, 3.995, 6.418], [5.993, 3.995, 7.844], [5.993, 5.993, 9.27], [3.995, 5.993, 10.696]]}, "structure_after_relaxing": {"cell_A": [[7.99, 0.0, 0.0], [0.0, 7.99, 0.0], [0.0, 0.0, 11.406]], "symbols": ["Ge", "Ge", "Ge", "Ge", "Ge", "Ge", "Ge", "Ge", "Ge", "Ge", "Ge", "Ge", "Ge", "Ge", "Ge", "Ge", "Ge", "Ge", "Ge", "Ge", "Ge", "Ge", "Ge", "Ge", "Ge", "Ge", "Ge", "Ge", "Ge", "Sn", "Ge", "Ge"], "positions_A": [[0.017, 0.0, 0.736], [1.998, -0.0, 2.139], [1.998, 1.981, 3.542], [0.016, 1.981, 4.967], [0.001, 0.0, 6.42], [1.998, 0.0, 7.842], [1.998, 1.997, 9.264], [0.016, 1.981, 10.717], [0.0, 3.995, 0.714], [1.998, 3.995, 2.138], [1.998, 6.009, 3.542], [0.016, 6.009, 4.967], [0.085, 3.995, 6.338], [1.998, 3.995, 7.833], [1.998, 5.993, 9.264], [0.016, 6.009, 10.717], [3.978, -0.0, 0.735], [5.993, 0.0, 2.139], [5.993, 1.997, 3.564], [3.979, 1.981, 4.967], [3.995, 0.0, 6.42], [5.993, -0.0, 7.851], [5.993, 1.913, 9.345], [3.979, 1.981, 10.717], [3.995, 3.995, 0.714], [5.993, 3.995, 2.139], [5.993, 5.993, 3.564], [3.979, 6.009, 4.967], [3.911, 3.995, 6.338], [5.993, 3.995, 7.842], [5.993, 6.077, 9.345], [3.979, 6.009, 10.717]]}}, "superlattice_before_relaxing": {"cell_A": [[7.99, 0.0, 0.0], [0.0, 7.99, 0.0], [0.0, 0.0, 33.824]], "symbols": ["Ge", "Ge", "Si", "Ge", "Si", "Ge", "Ge", "Ge", "Ge", "Ge", "Ge", "Ge", "Si", "Ge", "Ge", "Ge", "Ge", "Si", "Ge", "Ge", "Ge", "Ge", "Ge", "Ge", "Ge", "Ge", "Si", "Ge", "Ge", "Si", "Ge", "Ge", "Ge", "Ge", "Si", "Ge", "Ge", "Ge", "Ge", "Ge", "Ge", "Si", "Ge", "Ge", "Ge", "Ge", "Si", "Ge", "Ge", "Ge", "Ge", "Ge", "Ge", "Ge", "Ge", "Ge", "Ge", "Ge", "Ge", "Ge", "Ge", "Ge", "Ge", "Ge", "Ge", "Ge", "Ge", "Ge", "Ge", "Ge", "Ge", "Ge", "Ge", "Ge", "Ge", "Ge", "Ge", "Sn", "Ge", "Ge", "Ge", "Ge", "Ge", "Ge", "Ge", "Ge", "Ge", "Ge", "Ge", "Ge", "Ge", "Ge", "Ge", "Ge", "Ge", "Ge"], "positions_A": [[7.959, 7.989, 0.726], [1.993, 0.026, 2.118], [1.989, 2.001, 3.501], [0.019, 1.998, 4.898], [7.989, 0.001, 6.255], [1.969, 7.986, 7.632], [1.989, 1.993, 9.048], [7.977, 1.997, 10.454], [7.99, 3.995, 0.709], [1.993, 3.968, 2.119], [1.988, 5.989, 3.502], [7.955, 5.994, 4.898], [7.961, 3.995, 6.27], [1.97, 4.0, 7.633], [1.99, 5.997, 9.048], [7.987, 5.992, 10.453], [4.026, 7.989, 0.724], [5.997, 7.965, 2.117], [6.001, 1.971, 3.472], [3.976, 1.999, 4.852], [3.995, 0.001, 6.255], [6.021, 0.005, 7.632], [6.002, 2.025, 9.019], [4.008, 1.997, 10.44], [3.995, 3.995, 0.708], [5.997, 4.022, 2.118], [6.001, 6.019, 3.474], [4.029, 5.993, 4.852], [4.026, 3.995, 6.271], [6.02, 3.991, 7.632], [6.002, 5.966, 9.019], [4.0, 5.992, 10.44], [7.959, 7.989, 11.869], [1.993, 0.026, 13.261], [1.989, 2.001, 14.644], [0.019, 1.998, 16.041], [7.99, 3.995, 11.853], [1.993, 3.968, 13.262], [1.988, 5.989, 14.645], [7.955, 5.994, 16.041], [4.026, 7.989, 11.867], [5.997, 7.965, 13.26], [6.001, 1.971, 14.615], [3.976, 1.999, 15.995], [3.995, 3.995, 11.851], [5.997, 4.022, 13.261], [6.001, 6.019, 14.617], [4.029, 5.993, 15.995], [0.017, 0.0, 17.45], [1.998, 0.0, 18.853], [1.998, 1.981, 20.257], [0.016, 1.981, 21.682], [0.001, 0.0, 23.134], [1.998, 0.0, 24.557], [1.998, 1.997, 25.979], [0.016, 1.981, 27.431], [0.0, 3.995, 17.428], [1.998, 3.995, 18.853], [1.998, 6.009, 20.257], [0.016, 6.009, 21.682], [0.085, 3.995, 23.053], [1.998, 3.995, 24.548], [1.998, 5.993, 25.979], [0.016, 6.009, 27.431], [3.978, 0.0, 17.45], [5.993, 0.0, 18.854], [5.993, 1.997, 20.278], [3.979, 1.981, 21.682], [3.995, 0.0, 23.134], [5.993, 7.99, 24.565], [5.993, 1.913, 26.06], [3.979, 1.981, 27.431], [3.995, 3.995, 17.428], [5.993, 3.995, 18.853], [5.993, 5.993, 20.278], [3.979, 6.009, 21.682], [3.911, 3.995, 23.053], [5.993, 3.995, 24.557], [5.993, 6.077, 26.06], [3.979, 6.009, 27.431], [0.017, 0.0, 28.857], [1.998, 0.0, 30.26], [1.998, 1.981, 31.663], [0.016, 1.981, 33.088], [0.0, 3.995, 28.835], [1.998, 3.995, 30.26], [1.998, 6.009, 31.663], [0.016, 6.009, 33.088], [3.978, 0.0, 28.857], [5.993, 0.0, 30.26], [5.993, 1.997, 31.685], [3.979, 1.981, 33.088], [3.995, 3.995, 28.835], [5.993, 3.995, 30.26], [5.993, 5.993, 31.685], [3.979, 6.009, 33.088]]}, "superlattice_after_relaxing": {"cell_A": [[7.99, 0.0, 0.0], [0.0, 7.99, 0.0], [0.0, 0.0, 33.824]], "symbols": ["Ge", "Ge", "Si", "Ge", "Si", "Ge", "Ge", "Ge", "Ge", "Ge", "Ge", "Ge", "Si", "Ge", "Ge", "Ge", "Ge", "Si", "Ge", "Ge", "Ge", "Ge", "Ge", "Ge", "Ge", "Ge", "Si", "Ge", "Ge", "Si", "Ge", "Ge", "Ge", "Ge", "Si", "Ge", "Ge", "Ge", "Ge", "Ge", "Ge", "Si", "Ge", "Ge", "Ge", "Ge", "Si", "Ge", "Ge", "Ge", "Ge", "Ge", "Ge", "Ge", "Ge", "Ge", "Ge", "Ge", "Ge", "Ge", "Ge", "Ge", "Ge", "Ge", "Ge", "Ge", "Ge", "Ge", "Ge", "Ge", "Ge", "Ge", "Ge", "Ge", "Ge", "Ge", "Ge", "Sn", "Ge", "Ge", "Ge", "Ge", "Ge", "Ge", "Ge", "Ge", "Ge", "Ge", "Ge", "Ge", "Ge", "Ge", "Ge", "Ge", "Ge", "Ge"], "positions_A": [[7.962, 7.989, 0.704], [1.989, 0.027, 2.11], [1.986, 2.002, 3.489], [0.018, 1.998, 4.888], [7.99, 0.001, 6.244], [1.968, 7.986, 7.623], [1.989, 1.993, 9.041], [7.978, 1.998, 10.453], [7.985, 3.994, 0.68], [1.988, 3.966, 2.099], [1.985, 5.986, 3.488], [7.954, 5.993, 4.888], [7.96, 3.996, 6.261], [1.969, 4.0, 7.624], [1.989, 5.997, 9.041], [7.988, 5.992, 10.453], [4.022, 7.989, 0.719], [6.0, 7.963, 2.101], [6.004, 1.97, 3.458], [3.976, 2.0, 4.837], [3.995, 0.001, 6.243], [6.023, 0.005, 7.622], [6.005, 2.027, 9.01], [4.011, 1.997, 10.43], [3.999, 3.994, 0.697], [6.0, 4.023, 2.104], [6.003, 6.02, 3.46], [4.03, 5.993, 4.837], [4.027, 3.996, 6.26], [6.022, 3.991, 7.622], [6.006, 5.965, 9.01], [4.002, 5.992, 10.43], [7.957, 7.99, 11.872], [2.002, 0.027, 13.254], [2.001, 1.995, 14.644], [0.02, 1.996, 16.016], [7.992, 3.995, 11.858], [2.002, 3.968, 13.266], [2.001, 5.996, 14.645], [7.954, 5.997, 16.015], [4.03, 7.99, 11.856], [5.99, 7.965, 13.262], [5.991, 1.973, 14.618], [3.976, 1.996, 16.02], [3.996, 3.995, 11.842], [5.99, 4.023, 13.259], [5.991, 6.018, 14.617], [4.032, 5.997, 16.02], [-0.011, 0.001, 17.432], [1.997, -0.007, 18.816], [1.997, 1.974, 20.238], [0.023, 1.979, 21.682], [0.001, 0.0, 23.139], [1.997, -0.001, 24.562], [1.996, 1.997, 25.984], [0.02, 1.978, 27.444], [-0.007, 3.996, 17.437], [1.997, 4.003, 18.851], [1.997, 6.017, 20.251], [0.017, 6.012, 21.682], [0.087, 3.995, 23.053], [1.997, 3.996, 24.552], [1.996, 5.994, 25.984], [0.021, 6.011, 27.444], [4.006, 0.001, 17.434], [5.993, 0.008, 18.866], [5.992, 1.997, 20.294], [3.972, 1.979, 21.683], [3.993, 0.0, 23.14], [5.993, 7.991, 24.573], [5.993, 1.911, 26.073], [3.974, 1.979, 27.442], [4.003, 3.996, 17.439], [5.993, 3.988, 18.867], [5.993, 5.994, 20.281], [3.978, 6.012, 21.683], [3.908, 3.995, 23.054], [5.993, 3.994, 24.563], [5.993, 6.079, 26.073], [3.973, 6.011, 27.442], [0.027, -0.0, 28.879], [1.999, 0.002, 30.311], [1.999, 2.0, 31.713], [-0.017, 1.994, 33.103], [0.004, 3.995, 28.844], [1.999, 3.992, 30.276], [1.999, 5.989, 31.701], [-0.002, 5.994, 33.104], [3.967, -0.0, 28.876], [5.99, -0.004, 30.261], [5.989, 1.997, 31.672], [4.01, 1.994, 33.114], [3.99, 3.995, 28.841], [5.99, 3.997, 30.258], [5.989, 5.992, 31.685], [3.996, 5.993, 33.114]]}, "run_times": ["r²SCAN+rVV10 relaxation of a strained layer in VASP, 2 runs (32 atoms): 1,365 to 2,131 s each on 16 vCPUs (AMD EPYC, Intel Xeon).", "r²SCAN and HSE06 levels of a strained layer in VASP, 2 runs (32 atoms): 2,343 to 4,254 s each on 16 vCPUs (AMD EPYC, Intel Xeon).", "r²SCAN levels of a strained layer, without and with spin–orbit coupling, in VASP, 2 runs (32 atoms): 821 to 918 s each on 16 vCPUs (Intel Xeon).", "r²SCAN relaxation of the superlattice in VASP (96 atoms): 1,146 s on 60 vCPUs (Intel Xeon)."]}